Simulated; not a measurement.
{"formula": "Y3Zn2In", "space_group": "P4/mmm", "property": "electron–phonon coupling and superconductivity", "method": {"name": "An attempt at harmonic phonons and their coupling to the electrons by linear response in r²SCAN, without spin–orbit coupling, and then at the isotropic Eliashberg equations, with an assumed μ* of 0.13, the conventional value (arXiv:cond-mat/9604124), which we take at the phonons' root mean square energy", "program": "dft", "known_error": "In our tests on 39 superconductors it gave 0.3 to 5.5 times the measured transition temperature, and typically 1.3 times, on 20 its λ was typically 1.5 times the value inferred from experiment, and a few metals that hardly superconduct, or don't, got transitions of up to 12 K."}, "notes": ["The DFT code relaxed the crystal again in r²SCAN, where its volume is the same. Linear response gave its harmonic phonons and their coupling to the electrons, on a mesh that stands for a supercell 11 Å wide. The electrons' smearing of 0.4 eV, with which the phonons were calculated, can hide a weak charge-density wave. For the sums over the Fermi surface, the phonons and their coupling were interpolated onto a much denser mesh."], "caution": "Some of these results are doubtful; see the notes after them.", "values": {"electron_phonon_coupling_lambda": null, "superconducting_temperature_K": null}, "structure": {"cell": {"a": 3.568, "c": 11.255}, "sites": [["Y", "1a", 0, 0, 0], ["Y", "2g", 0, 0, 0.3151], ["Zn", "2h", 0.5, 0.5, 0.153], ["In", "1d", 0.5, 0.5, 0.5]], "relaxed_in": "r²SCAN", "starting_structure": "a calculated one from the Alexandria database"}, "ground_state": {"method": "r²SCAN", "program": "dft", "energy_above_hull_meV_per_atom": 17, "magnetic_order": "ferromagnetic", "kind_of_order_is_decided_in_this_method": false}, "notes_on_the_results": {"notes": ["No value is given. The ground state has moments, which a run in PBEsol didn't keep, and this calculation is of the crystal without them.", "The run's numbers follow all the same. They may be far off.", "Coupling: λ = 0.37, with 0.92 states per eV per atom at r²SCAN's Fermi level. The density of states is averaged over much less than 0.1 eV, and a mean over that range differs from it. The phonons that couple have a logarithmic mean of 13.1 meV and a root mean square of 15.1 meV, so λ⟨ω²⟩ = 85 meV². That product goes inversely as the mass of the atoms that move, so it weighs light atoms most, and compares the strength of scattering only between crystals of like masses. The highest phonon is 23.1 meV.", "Phonons under 14.0 meV give half of λ. By wavevector, the 45% of the zone that couples most strongly gives half. The three lowest of the 18 branches give 22%. By the atoms that move, Y gives 0.19, Zn gives 0.13 and In gives 0.06.", "Transition: the isotropic Eliashberg equations give 0.13 K with an assumed repulsion of μ* = 0.13 at the phonons' root mean square energy, 0.37 K with 0.10 and none down to 0.1 K with 0.16. McMillan's formula gives 0.15 K, and Allen and Dynes's 0.16 K.", "The anisotropic equations, which let the gap vary over the Fermi surface as it can in a clean crystal, and follow the density of states away from the Fermi level, give 0.46 K. At a quarter of that temperature, the middle 90% of the states at the Fermi level have gaps of 0.026 to 0.089 meV, a spread of 114% of their mean. With a transition under 1 K, that spread is unsure, and isn't among the values.", "The coupling makes the electrons 1 + λ = 1.37 times as heavy, and with that their heat capacity over the temperature is γ = 17.81 mJ/(mol K²) per formula unit. The bands alone give a plasma energy of E = 3.5 eV and a Fermi speed of v = 0.35 × 10⁶ m/s, in the mean over directions. Without defects, the London penetration depth is then ħc√(1 + λ)/E = 66 nm. Mitrović's fit gives a superconducting gap of Δ = 0.02 meV for the isotropic transition, and so a coherence length of ħv/(πΔ(1 + λ)) = 2670 nm.", "With an eighth of the points on the mesh for the Fermi surface, λ comes out 1% lower, and the transition within 0.1 K. The full mesh's density of states is within 3% of the converged one. The phonons' own mesh wasn't refined. At q = (0, 0, 0.5), q = (0.5, 0, 0.5) and q = (0.5, 0.5, 0.5) in the reciprocal axes of the cell that is given, where a distortion would double the primitive cell, the phonons are merely interpolated, so an instability there could be missed.", "The Fermi level lies on a narrow peak, where the density of states is 31% above its mean over about 0.2 eV either way. The smeared phonons don't feel that peak, and scattering would wash it out, so λ may be too high. Spin fluctuations are left out, and if they are strong here they would lower the transition, or remove it.", "The remaining notes are on the crystal's structure and ground state.", "The magnetic order is undecided, since the lowest states are too close to rank with confidence. DFT often gives a metal weak moments that the real one lacks, so this one's may not be real."]}, "run_times": {"this_property": ["r²SCAN single point, 2 runs (6 atoms): 6 s (64 k-points) and 13 s (588 k-points) on 4 vCPUs (Intel Xeon).", "r²SCAN relaxation (6 atoms, 256 k-points, 4 steps): 16 s on 4 vCPUs (Intel Xeon).", "r²SCAN DFPT electron–phonon coupling with its ground state, Boltzmann resistivity and Eliashberg equations (6 atoms, 432 k-points, 16-point q-mesh, 8,192-point fine k- and q-mesh): 7.3 min on 60 vCPUs (Intel Xeon).", "Together these used 7.4 vCPU-hours."]}}